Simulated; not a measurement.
{"film": "amorphous In–Ga–Zn oxide (In:Ga:Zn = 3:2:1)", "defect": "one H in an oxygen vacancy", "method": "Plane-wave PAW DFT in VASP 6.6.1, with the potentials In_d, Ga_d_GW, Zn, O and H, at 450 eV, in a periodic amorphous cell of about 72 metal atoms, made self-consistent at the one k-point (¼, ¼, ¼). Each run begins with a rough one in PBEsol, which in a charged cell gives a BRMIX warning, as it starts from neutral atoms. Every run is a single point at a structure that r²SCAN relaxed in our DFT code, in a cell that a learned potential had quenched. A defect's structure is a minimum from a search about one site. It needn't be the lowest there, nor its charge the stable one. The cell has one defect for about 100 O, and a uniform background cancels any charge. Its O are matched to the perfect film's by the least movement, which also names any vacant site, and a distance from the defect is from the nearest of that site and its H. r²SCAN and LAK are meta-GGAs, and HSE06 is a screened hybrid. A shift is a core electron's binding energy, as XPS sees it, less its element's mean in the perfect cell. An initial-state shift has no hole, and is that of the depth of r²SCAN's 1s level, for the metals too. A shift with the hole comes from the cost in total energy of taking an electron from one atom's O 1s, In 3d, Ga 2p or Zn 2p shell and out of the cell, while the valence electrons relax, without spin, and the atoms and the other core electrons are held. That cost less the 1s level's depth is set against its mean over eight O, or two atoms of that metal, drawn at random from the perfect cell, and the difference is added to the initial-state shift. A defect's cell is aligned with the perfect one on the levels of the half of the atoms that lie furthest from the defect. The atoms described are any hydroxyl's O, the nearest metal to any H on metal and, where electrons are trapped, the nearby metal or pair of metals whose spheres gain most s electrons in r²SCAN. Beside an H, those must also match the metals that hold the electrons in our DFT code. If that leaves no O or no metal, the most changed one is added, which is that within 4 Å whose 1s level the defect moves most, up or down. In, Ga and Zn count as bonded to O within 2.65, 2.35 and 2.5 Å, and to H within 2.45, 2.2 and 2.25, and H to O within 1.3.", "film's_making": "The film is modelled by 8 cubic, periodic and stoichiometric cells of 174 atoms, with no surface and no hydrogen of their own. A learned potential cooled each from a melt, at 10 K/ps from 1,900 to 700 K, at no pressure. r²SCAN relaxed the cells to zero pressure, though a cube keeps a shear stress of about 1 GPa, and aged them: it put a vacancy (neutral, and +2) or a proton at each O, or a hydride beside each metal atom, relaxed, undid that and relaxed again, and kept any form that was over 0.04 eV lower with no O–O or metal–metal bond. A wider search can still find lower ones. A sputtered or ALD film isn't made so, and its structure may differ.", "known_errors": "An initial-state shift can have the wrong sign beside a defect: in our first 450 or so defects, r²SCAN's hole added 0.4 to 1.0 eV at a hydroxyl, and took 0.3 to 1.0 eV from a metal with trapped electrons, 0.2 ± 0.1 from a hydride's metal and 0.1 ± 0.2 from an O beside a vacancy. Beside a charged defect that was alone, with no free carriers, the shifts would be roughly 0.2 eV higher for each positive charge and lower for each negative one, which can be 100% of them, and that isn't added. The few drawn atoms leave the zero of the shifts with a hole unsure by about 0.04 eV, or 8% of a shift of 0.5 eV. In five defects' cells, a cutoff of 600 eV or four k-points moved r²SCAN's shifts by at most 0.01 eV, or 2% of their mean size. Between gases, such shifts were within about 5% of those of PySCF with all electrons, though each metal had only two or three gases. No larger cell was tried, and no second code has repeated a film.", "lab_check": "Against hydroxyls' measured O 1s shifts in eight crystalline hydroxides and oxyhydroxides, r²SCAN's were 14% (0.16 eV) off on average, mostly too small, which passes our bar of 25%. LAK's and HSE06's were 12% off. In amorphous InGaZnO₄, ZnGa₂O₄ and ZnAl₂O₄, seven separations of O 1s from a metal's line, less the same in that metal's own oxide, were 92% (0.23 eV) off in r²SCAN, which misses that bar, though the sources themselves scatter by 0.1 to 0.3 eV. The shifts of metal–metal bonds in GaSe and InSe had the right sign and were 33% too small, but are too few for a test. No shift at a vacancy or a hydride was checked.", "series": "XPS shifts: single H atoms in oxygen vacancies in amorphous In–Ga–Zn oxide (In:Ga:Zn = 3:2:1)", "cell": {"name": "cell 4, site 122", "atoms_with_no_defect": "In36 Ga24 Zn12 O102", "side_Å": 13.03, "film's_density_g/cm³": 6.15}, "charge": "+1", "hydrogen_is": "H on metal", "metals_about_the_vacant_site_in_the_perfect_film": "In3Ga", "atoms_within_4_Å_of_the_defect_or_described_below,_by_their_numbers_in_this_cell,_xyz_in_Å": "the vacant site: 0.17 -0.13 0.07; H 173: 0.00 0.00 0.00; In 35: -0.11 1.02 -1.64; In 19: -1.33 0.93 1.52; In 12: -1.30 -1.75 -0.46; Ga 46: 2.15 -1.44 -0.04; O 139: 0.90 -2.10 -1.26; O 149: 1.61 -1.61 1.67; O 171: -1.79 -0.24 -1.95; O 99: -1.77 2.07 -0.29; O 145: -2.80 -0.44 0.43; O 147: 1.28 2.51 -1.02; O 131: 3.14 0.06 -0.35; O 80: -0.52 -0.11 3.10; O 88: -0.86 -2.91 1.15; O 91: -0.03 2.37 2.10; O 126: 2.38 0.88 2.52; Ga 58: -3.22 0.96 -0.83; O 135: 1.55 0.43 -3.16; In 14: 3.00 1.50 -1.77; Ga 47: 2.65 -0.91 3.04; In 1: 1.07 3.66 1.03", "atoms": [{"line": "O 1s of atom 126", "is": "the most changed O within 4 Å", "neighbours_(and_how_many_O_each_metal_has)": "Ga at 1.81 Å (4 O), Ga at 1.88 Å (5 O), In at 2.10 Å (6 O)", "from_the_defect_Å": 3.45, "in_the_perfect_film": "Ga at 1.82 Å (4 O), Ga at 1.83 Å (4 O), In at 2.11 Å (6 O)", "moved_from_there_Å": 0.14, "initial-state_shift_in_r²SCAN_eV": -1.05, "of_which_the_change_from_the_perfect_film_eV": -0.46, "shift_with_the_hole_eV": {"r²SCAN": -0.79, "LAK": -0.83, "HSE06": -0.82}}, {"line": "In 3d of atom 35", "is": "the nearest metal to an H on metal", "neighbours": "O at 2.08, 2.12, 2.13, 2.33 and 2.38 Å; H at 1.93 Å; nearest metal In at 3.12 Å", "from_the_defect_Å": 1.93, "in_the_perfect_film": "O at 2.09, 2.12, 2.13, 2.16, 2.32 and 2.36 Å; nearest metal In at 3.12 Å", "moved_from_there_Å": 0.04, "initial-state_shift_in_r²SCAN_eV": 0.27, "of_which_the_change_from_the_perfect_film_eV": 0.33, "shift_with_the_hole_eV": {"r²SCAN": 0.13, "LAK": 0.13, "HSE06": 0.13}}], "other_atoms_within_4_Å": {"columns": "the atom (and its neighbours), its distance from the defect in Å, its initial-state shift in r²SCAN, and the change in that from the perfect film, in eV", "rows": ["In 19 (5 O and 1 H, was 6 O) 2.22 -0.44 0.25", "In 12 (5 O and 1 H, was 6 O) 2.23 0.18 0.39", "Ga 46 (4 O, was 5 O) 2.38 0.05 0.07", "O 139 (In2Ga2) 2.48 0.75 0.42", "O 149 (InGa2) 2.62 -0.37 -0.32", "O 171 (In3Ga) 2.66 0.10 0.17", "O 99 (In3Ga) 2.74 0.14 0.08", "O 145 (In3Ga) 2.86 0.36 0.19", "O 147 (In4) 3.00 0.00 0.07", "O 131 (In2Ga) 3.00 -0.21 0.10", "O 80 (In2Ga) 3.11 -0.74 -0.11", "O 88 (In2Ga) 3.16 -0.47 0.15", "O 91 (In3) 3.17 -1.15 0.01", "Ga 58 (5 O) 3.46 0.12 0.07", "O 135 (In3Ga) 3.54 0.42 0.05", "In 14 (5 O) 3.74 -0.13 -0.02", "Ga 47 (5 O, was 4 O) 3.95 -0.34 -0.16", "In 1 (5 O) 3.95 -0.33 -0.10"]}, "initial-state_shifts_in_r²SCAN_of_the_cell's_101_O": {"mean_change_from_the_perfect_film_of_the_12_within_4_Å_eV": 0.03, "greatest_eV": {"here": 0.88, "at_the_same_sites_in_the_perfect_film": 0.91}, "number_over_+0.8_eV": {"here": 1, "at_the_same_sites_in_the_perfect_film": 1}}, "rough_addition_to_the_shifts_beside_the_defect_if_it_were_alone,_with_no_background_or_free_carriers,_as_a_point_charge_in_the_film's_calculated_static_permittivity_eV": 0.18, "mean_seconds_for_one_hole_on_16_vCPUs,_with_the_last_two_starting_from_r²SCAN's_orbitals": {"the start in PBEsol": 184, "r²SCAN": 271, "LAK": 322, "HSE06": 2225}, "run_times": ["r²SCAN ground state, with core levels and field gradients, in VASP, 2 runs (174 atoms): 548 to 738 s each on 16 vCPUs (AMD EPYC).", "single points with a core hole in r²SCAN, then LAK, then HSE06, in VASP, 2 runs (174 atoms): 2,050 to 3,957 s each on 16 vCPUs (AMD EPYC, Intel Xeon).", "LAK ground state, with core levels and field gradients, in VASP (174 atoms): 643 s on 16 vCPUs (AMD EPYC).", "HSE06 ground state, with core levels and field gradients, in VASP (174 atoms): 4,120 s on 16 vCPUs (AMD EPYC)."]}